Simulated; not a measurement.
{"formula": "Cu3Mg2SbO6", "space_group": "R-3c", "property": "vacancy", "of": {"defect": "O vacancy", "charge": 0}, "method": {"name": "r²SCAN supercell, relaxed in a fixed cell", "program": "dft", "known_error": "In 25 pure metals the vacancy's energy was 0.3 eV from the measured one on average and up to 1.1 eV off, and O's in twelve oxides 0.8 eV and up to 1.9; no alloy or metallic compound was checked, and of magnetic compounds only two oxides, whose O vacancies were 0.3 and 0.9 eV too high."}, "notes": ["It is in a supercell of 96 atoms that repeats every 10.7 Å.", "In the compound the chemical potential of O is at most its element's, and wherever it is lower, the vacancy costs less by as much.", "Only the neutral defect was calculated, though in a crystal with a gap a charged one may cost less.", "The values leave out spin–orbit coupling.", "The remaining notes are on the crystal's structure and ground state.", "r²SCAN puts Cu's and Ag's filled d levels too high, so such a compound's gap is typically 0.8 to 1.5 eV too narrow, and can close."], "values": {"formation_energy_with_its_atom_put_in_its_element_eV": 4.23, "the_same_with_no_atom_moved_eV": 5.08, "element_as": "O₂ molecules", "change_of_net_moment_muB": 0.0}, "structure": {"cell": {"a": 5.351, "c": 34.383}, "sites": [["Cu", "18e", 0.3482, 0, 0.25], ["Mg", "12c", 0, 0, 0.1671], ["Sb", "6b", 0, 0, 0], ["O", "36f", 0.0012, 0.3203, 0.5299]], "relaxed_in": "r²SCAN", "starting_structure": "a calculated one from the Open Quantum Materials Database"}, "ground_state": {"method": "r²SCAN", "program": "dft", "energy_above_hull_meV_per_atom": 0, "magnetic_order": "none"}, "notes_on_the_results": {"notes": ["Relaxing moves the nearest atoms: 1 Cu by 0.17 Å inwards; 1 Sb by 0.24 Å inwards; 2 Mg by 0.16 Å outwards. The only distance that shortens by 0.4 Å or more, to under 3.6 Å, is Cu–Sb, from 3.35 to 2.69 Å.", "The crystal's gap in r²SCAN is 1.43 eV, and the vacancy leaves no level deep in it, and no free electrons or holes. Its filled levels lie in the valence band or near it, so any electrons that it frees lie that low, which doesn't rule out a deep donor.", "A learned potential (PET-OMat) gave DFT its first guess, and found no other low minimum by pushing the atoms around this vacancy. From the undistorted crystal, DFT reached the same energy."]}, "run_times": {"this_property": ["The learned potential PET-OMat, relaxations of a supercell with a vacancy (95 atoms, 1 defect position): 59 s on 16 vCPUs (AMD EPYC).", "r²SCAN relaxation in a fixed cell, 3 runs (9 k-points): from 30 s (96 atoms, 5 steps) to 1.8 min (95 atoms, 7 steps) on 16 vCPUs, summing to 3.2 min.", "r²SCAN single point, 6 runs (95 atoms): from 18 s (9 k-points) to 1.8 min (9 k-points, spin-polarised) on 16 vCPUs, summing to 6.9 min.", "r²SCAN single point, 2 runs (24 atoms): 11 s (36 k-points) and 13 s (64 k-points) on 4 vCPUs (Intel Xeon).", "Together these used 3.0 vCPU-hours.", "Its runs, timed or not, include those on the perfect crystal, but not any shared ones behind its element's energy."]}}